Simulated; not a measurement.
{"formula": "CrSbO2F6", "space_group": "P-1", "property": "band gap and magnetic moments under pressure", "method": {"name": "r²SCAN+U+rVV10 (U = 1 eV on Cr), from cells of slightly less and more volume with the shape and atoms relaxed, at 0 K", "program": "dft", "known_error": "In our tests of r²SCAN on nine mostly stiff crystals without moments, the gap's dE/d ln V was on average 1.0 eV from the measured one and its dE/dP 7 meV per GPa, though a soft crystal's error per GPa can be many times that, and those tests say nothing of a magnet's slopes."}, "notes": ["Its molecules, chains or layers are only weakly bound to one another, so the modulus, and any slope per GPa, is rough.", "The slopes leave out spin–orbit coupling, which can change them.", "The remaining notes are on the crystal's structure and ground state.", "In our tests on five chlorides and bromides, the gap in r²SCAN with a U was up to 1.5 eV too narrow. We have tested no fluoride, whose gap may be several eV too narrow.", "r²SCAN+U+rVV10 can choose the wrong magnetic order, or give one to a crystal that really has none."], "caution": "Some of these results are doubtful; see the notes after them.", "structure": {"cell": {"a": 5.652, "b": 6.658, "c": 7.166, "alpha": 87.32, "beta": 68.91, "gamma": 89.77}, "sites": [["Cr", "2i", 0.1748, 0.2181, 0.2169], ["Sb", "2i", 0.3907, 0.756, 0.2575], ["O", "2i", 0.1537, 0.9646, 0.2217], ["O", "2i", 0.4576, 0.2746, 0.0382], ["F", "2i", 0.018, 0.7083, 0.908], ["F", "2i", 0.1438, 0.5591, 0.258], ["F", "2i", 0.2218, 0.7775, 0.5394], ["F", "2i", 0.2312, 0.2423, 0.4334], ["F", "2i", 0.3716, 0.0434, 0.7551], ["F", "2i", 0.3998, 0.4466, 0.7075]], "relaxed_in": "r²SCAN+U+rVV10 (U = 1 eV on Cr)", "starting_structure": "a calculated one from the Open Quantum Materials Database"}, "values": {"gap_slope_with_pressure_meV_per_GPa": -0.9, "gap_slope_with_log_volume_eV": 0.02, "least_direct_gap_slope_with_log_volume_eV": -0.05, "log_moment_slope_with_log_volume": -0.1, "hydrostatic_bulk_modulus_GPa": 21.5}, "ground_state": {"method": "r²SCAN+U+rVV10", "program": "dft", "energy_above_hull_meV_per_atom": 132, "band_gap_eV": 1.06, "band_gap_with_spin_orbit_eV": 1.06, "magnetic_order": "antiferromagnetic"}, "notes_on_the_results": {"notes": ["With 2% less and more volume (steps of 0.02 in ln V), and the shape and atoms relaxed, in the same magnetic order, the pressure changes by +0.48 and −0.38 GPa, which is a bulk modulus of 21.5 GPa. Each 1% of volume changes a by 0.50%, b by 0.22% and c by 0.34%, and the angles too.", "The r²SCAN+U+rVV10 gap changes by −1 meV when squeezed and by 0 meV when stretched, so dE/d ln V is 0.02 eV and dE/dP is −0.9 meV per GPa.", "The least direct gap changes by 0 meV when squeezed and by −2 meV when stretched, so its dE/d ln V is −0.05 eV and its dE/dP is 2.3 meV per GPa. The two sides differ, so that slope is rough.", "The integral of the spin density's size, which is 0.13 μB per atom, changes by +0.19% when squeezed and by −0.19% when stretched, so d ln m/d ln V is −0.10.", "A slope of under 1 eV in the volume is within the method's error, so even its sign is unsure."]}, "run_times": {"this_property": ["r²SCAN+U+rVV10 relaxation in a fixed cell, 11 runs (40 atoms, 80 k-points, spin-polarised): from 3.0 min (3 steps) to 11 min (8 steps) on 16 vCPUs, summing to 75 min.", "r²SCAN+U+rVV10 single point with band energies, 3 runs (40 atoms, 80 k-points, bands at 64 k-points, spin-polarised): 82 s to 2.7 min each on 16 vCPUs, summing to 5.7 min.", "Together these used 22 vCPU-hours."]}}